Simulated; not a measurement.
{"material": "Fm-3m Ir₂P(100) on P-6m2 WN(10-12)", "family": "joints between two conductors", "design": {"substrate": "WN", "film": "Ir2P", "fit": 1}, "method": "One abrupt interface between two stoichiometric slabs in vacuum, at 0 K, with the film strained to the substrate. Indices are on the axes of each space group's standard setting. Each crystal was relaxed beforehand in r²SCAN+rVV10 in VASP. The learned potential PET-MAD ranked its faces and endings, and with D3 chose the arrangement, and but for magnetic metals and some other magnets set the film's thinning and inner displacements and each slab's far face, which DFT holds as they are. r²SCAN+rVV10 in our DFT code (PAW, 480 eV, dipole correction) relaxed up to 6 Å on each side of the interface, and the same atoms of each slab alone, for up to three pairs of endings. The values are those of the pair with the highest work of separation less the cost of its two cuts, which is the potential's less what the bare slabs gain in DFT.", "check_against_measurements": {"summary": "The works were compared with published values for 30 pairs. The 6 pairs of solid elements, whose values rest on estimated surface energies, were 0.27 J/m² off (root mean square), but the 24 of a metal on a carbide, nitride or boride, mostly measured as liquid drops and then raised by 28% (the median by which the solid metals' calculated surface energies exceed their liquids' measured surface tensions), were 1.3 J/m² too high on average, and their differences hardly beat predicting none (1.15 against 1.26 J/m²). The work functions of 41 faces, nearly all of elements, were 0.31 eV off, and 0.11 eV too low on average. Works between other compounds, and the distance, are unchecked. About a fifth of the library was added after this comparison: most of its magnets, ordered alloys and semimetals, every crystal of over 24 atoms, and those with Pr, Nd or a noble gas.", "properties": {"work of separation": {"bar": "missed, with an error in a change of 1.18 J/m², against a bar of 0.45 and 1.44 for predicting no change", "least_change_taken_as_resolved": "1.45 J/m²"}, "contact potential": {"bar": "missed, with an error in a change of 0.41 eV, against a bar of 0.30 and 0.82 for predicting no change", "least_change_taken_as_resolved": "0.45 eV"}}}, "warnings": ["Nothing tests how far the two crystals would react in time, or whether this interface could be grown. Other faces, endings or oxygen contents can give very different values."], "substrate": {"formula": "WN", "space_group": "P-6m2", "lattice_lengths_A": [2.845, 2.845, 2.888], "face": "(10-12)", "cells_in_the_ending": 1, "outer_planes_before_relaxing": "W, N at 0.8 Å, W at 1.2 Å, N at 2.1 Å", "on_the_relaxed_bare_face": "each element's outermost atom lies at a depth of 0.0 Å for W and 0.7 Å for N", "bare_work_function_eV": 4.38}, "film": {"formula": "Ir2P", "space_group": "Fm-3m", "lattice_lengths_A": [5.531, 5.531, 5.531], "face": "(100)", "cells_in_the_ending": 1, "outer_planes_before_relaxing": "Ir₂, P at 1.4 Å, Ir₂ at 2.8 Å", "on_the_relaxed_bare_face": "each element's outermost atom lies at a depth of 0.0 Å for Ir and 1.2 Å for P", "note": "The lattice lengths are the unstrained crystal's, and the bare levels the strained film's.", "bare_work_function_eV": 5.11}, "fit": "2 cells of Ir₂P(100) on 2 of WN(10-12), with [010] along [1-210], in 32.5 Å² and 70 atoms; the film is strained by +3.3% and +2.9% in the plane and −0.8% along its normal", "values": {"work_of_separation_J_per_m2": 6.32, "shortest_distance_across_A": 2.59, "contact_potential_eV": 0.74}, "standard_errors": {}, "definitions": {"work_of_separation_J_per_m2": "The energy to part the interface into two relaxed slabs, with the film still strained.", "shortest_distance_across_A": "The shortest distance between an atom of the substrate and one of the film.", "contact_potential_eV": "The film's work function less the substrate's, on the bare faces that join."}, "search": ["the learned potential PET-MAD, with D3's dispersion, relaxed 32 placings of 2 pairs of endings, and has a work of separation of 6.22 J/m² for this one", "WN ends, before relaxing and in one cell of its face, in W, N at 0.8 Å, W at 1.2 Å, N at 2.1 Å", "Ir₂P ends, before relaxing and in one cell of its face, in Ir₂, P at 1.4 Å, Ir₂ at 2.8 Å"], "other_endings": [], "bonding": "shortest distance across 2.59 Å (Ir–N, the film's atom first); contacts within 1.17 times their covalent radii and 0.7 Å of both atoms' shortest: Ir–W 30.8 per nm² at 2.60–2.84 Å, P–W 3.1 per nm² at 3.04 Å", "structure": {"cell_A": [[5.69, 0.0, 0.0], [0.0, 5.711, 0.0], [0.0, 0.0, 40.32]], "symbols": "N W N W N W N W N W N W N W N W N W N W N W N W N W N W N W N W N W N W N W N W P Ir Ir P Ir Ir P Ir Ir P Ir Ir P Ir Ir P Ir Ir P Ir Ir P Ir Ir P Ir Ir P Ir Ir", "substrate_atoms": 40, "positions_from_the_learned_potential_A": [[2.85, 4.77, 7.39], [1.43, 3.65, 8.13], [1.42, 1.55, 8.55], [0.0, 0.15, 9.18], [2.85, 3.66, 9.76], [1.43, 2.23, 10.53], [1.42, 0.12, 10.86], [0.0, 4.41, 11.73], [2.84, 2.23, 12.15], [1.42, 0.79, 12.97], [1.42, 4.36, 13.38], [5.69, 2.94, 14.19], [2.84, 0.78, 14.62], [1.41, 5.06, 15.46], [1.42, 2.93, 15.81], [5.69, 1.52, 16.67], [2.84, 5.07, 17.07], [1.43, 3.67, 17.99], [1.42, 1.59, 18.2], [5.69, 0.06, 19.16], [0.0, 4.77, 7.39], [4.27, 3.65, 8.13], [4.27, 1.55, 8.55], [2.85, 0.15, 9.18], [0.0, 3.66, 9.76], [4.27, 2.23, 10.53], [4.27, 0.12, 10.86], [2.85, 4.41, 11.73], [0.0, 2.23, 12.15], [4.27, 0.79, 12.97], [4.27, 4.36, 13.38], [2.84, 2.95, 14.19], [5.69, 0.78, 14.62], [4.28, 5.06, 15.46], [4.27, 2.93, 15.81], [2.84, 1.53, 16.66], [5.69, 5.07, 17.12], [4.26, 3.67, 17.99], [4.26, 1.59, 18.2], [2.84, 0.06, 19.07], [2.85, 5.68, 32.93], [1.43, 4.26, 31.75], [4.27, 4.26, 31.75], [5.69, 5.69, 30.36], [4.27, 4.26, 29.01], [4.27, 1.4, 29.01], [2.84, 5.69, 27.65], [4.27, 1.4, 26.28], [4.27, 4.26, 26.28], [5.69, 5.69, 24.93], [4.26, 4.27, 23.55], [1.43, 4.27, 23.55], [2.84, 5.65, 22.15], [4.26, 1.47, 20.87], [4.27, 4.26, 20.78], [0.0, 2.83, 32.93], [4.27, 1.4, 31.75], [1.42, 1.4, 31.75], [2.84, 2.83, 30.36], [1.42, 1.4, 29.01], [1.42, 4.26, 29.01], [5.69, 2.83, 27.65], [1.42, 4.26, 26.28], [1.42, 1.4, 26.28], [2.84, 2.82, 24.93], [1.42, 1.39, 23.55], [4.26, 1.39, 23.55], [5.69, 2.89, 22.28], [1.42, 4.26, 20.78], [1.43, 1.47, 20.87]], "relaxed_positions_A": [[2.85, 4.77, 7.39], [1.43, 3.65, 8.13], [1.42, 1.55, 8.55], [0.0, 0.15, 9.18], [2.85, 3.66, 9.76], [1.43, 2.23, 10.53], [1.42, 0.12, 10.86], [0.0, 4.41, 11.73], [2.84, 2.23, 12.15], [1.42, 0.79, 12.97], [1.42, 4.36, 13.38], [5.69, 2.92, 14.19], [2.84, 0.73, 14.67], [1.41, 5.03, 15.48], [1.42, 2.91, 15.82], [5.69, 1.5, 16.7], [2.84, 5.02, 17.1], [1.43, 3.66, 17.99], [1.42, 1.56, 18.23], [5.69, 0.0, 19.15], [0.0, 4.77, 7.39], [4.27, 3.65, 8.13], [4.27, 1.55, 8.55], [2.85, 0.15, 9.18], [0.0, 3.66, 9.76], [4.27, 2.23, 10.53], [4.27, 0.12, 10.86], [2.85, 4.41, 11.73], [0.0, 2.23, 12.15], [4.27, 0.79, 12.97], [4.27, 4.36, 13.38], [2.84, 2.92, 14.18], [5.69, 0.73, 14.66], [4.28, 5.03, 15.48], [4.27, 2.91, 15.82], [2.84, 1.52, 16.68], [5.69, 5.03, 17.12], [4.26, 3.65, 17.99], [4.26, 1.56, 18.23], [2.84, 0.03, 19.07], [2.85, 5.71, 32.9], [1.43, 4.28, 31.73], [4.27, 4.28, 31.73], [5.69, 5.71, 30.33], [4.27, 4.28, 28.99], [4.27, 1.42, 28.99], [2.84, 5.71, 27.63], [4.27, 1.43, 26.26], [4.27, 4.28, 26.26], [5.69, 5.72, 24.91], [4.25, 4.3, 23.53], [1.44, 4.3, 23.53], [2.84, 5.69, 22.11], [4.25, 1.52, 20.82], [4.28, 4.25, 20.77], [0.0, 2.85, 32.9], [4.27, 1.42, 31.73], [1.43, 1.42, 31.73], [2.85, 2.85, 30.33], [1.42, 1.42, 28.99], [1.42, 4.28, 28.99], [5.69, 2.85, 27.63], [1.42, 4.28, 26.26], [1.42, 1.43, 26.26], [2.84, 2.85, 24.91], [1.43, 1.42, 23.52], [4.26, 1.42, 23.52], [5.69, 2.91, 22.29], [1.41, 4.25, 20.77], [1.43, 1.52, 20.82]], "largest_force_eV_per_A": 0.053}, "run_times": ["structure search with the learned potential PET-MAD and D3 (70 atoms): 128 s on 16 vCPUs (AMD EPYC).", "r²SCAN+rVV10 relaxation of a slab in our DFT code, 3 runs (30 to 70 atoms): 34 to 145 s each on 16 vCPUs (AMD EPYC).", "r²SCAN+rVV10 single point of a slab in our DFT code, 3 runs (30 to 70 atoms): 35 to 112 s each on 16 vCPUs (AMD EPYC, Intel Xeon)."]}